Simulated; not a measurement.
{"formula": "Tl2US2Br4", "space_group": "C2/m", "property": "refractive index and optical absorption", "method": {"name": "r²SCAN+rVV10 by independent particles, moved to HSE06's gap, without excitons, local fields, phonons or spin–orbit coupling", "program": "dft", "known_error": "In our tests on 54 crystals with direct gaps over 1.2 eV, it missed the refractive index measured below the gap by 3% on average, while Abbe numbers were about a quarter too high, and absorption near the edge was often only half the measured."}, "notes": ["The onsets share the error of HSE06's gap. In our three tests on gaps that end in an empty f level, HSE06 without spin–orbit coupling lay 0 to 1.1 eV above the measured optical gap.", "In our tests on five halides of Tl or Pb, HSE06's gap with the coupling was 0.4 to 1.0 eV narrower than the measured one.", "Coordinates of k are in the reciprocal axes of the conventional cell.", "The remaining notes are on the crystal's structure and ground state.", "Where empty 5f levels set the gap, that in r²SCAN+rVV10 can be far narrower than a hybrid functional's, and we haven't tested it against measurement.", "With spin–orbit coupling a gap in r²SCAN+rVV10 is usually too narrow, so it needn't be nearer the real one than the gap without."], "caution": "Some of these results are doubtful; see the notes after them.", "structure": {"cell": {"a": 12.373, "b": 7.365, "c": 7.64, "beta": 127.49}, "sites": [["Tl", "4i", 0.2435, 0, 0.7699], ["U", "2a", 0, 0, 0], ["S", "4i", 0.2354, 0, 0.1721], ["Br", "8j", 0.0379, 0.2574, 0.2926]], "relaxed_in": "r²SCAN+rVV10", "starting_structure": "a calculated one from the Alexandria database"}, "values": {"refractive_index_at_long_wavelengths": 2.26, "electronic_permittivity": 5.13, "refractive_index_at_589_nm": 2.42, "refractive_index_at_589_nm_by_polarisation": {"along b": 2.32, "at 27° from c": 2.37, "at 11° from a": 2.56}, "birefringence_at_long_wavelengths": 0.212, "birefringence_at_589_nm": 0.24, "abbe_number": null, "onset_of_direct_absorption_at_1_per_μm_eV": 2.72, "onset_above_band_gap_eV": 0.27, "onset_of_direct_absorption_at_10_per_μm_eV": 2.86, "direct_absorption_at_589_nm_per_μm": 0, "efficiency_of_an_ideal_solar_cell_0.5_μm_thick_by_direct_absorption_percent": 8.5}, "ground_state": {"method": "r²SCAN+rVV10", "program": "dft", "energy_above_hull_meV_per_atom": 129, "magnetic_order": "none"}, "notes_on_the_results": {"notes": ["Every transition is moved up by 1.28 eV, which makes the least direct gap 2.57 eV, as in HSE06. The band gap in HSE06 is 2.46 eV, and without phonons nothing is absorbed between the two.", "The transition across r²SCAN+rVV10's least direct gap, at a point near k = (0.35, 0.03, −0.19), is forbidden or nearly so: its Kane energy 2|p|²/m is under 0.01 eV. No transition at that point up to 3.0 eV higher has a mean Kane energy of 1 eV.", "Some polarisation reaches 1 per μm at 2.65 eV, and at 2.77 eV all of them do, a spread of 0.12 eV. The first polarisation lies along b and the last along b, 0° apart. In between, the strongest absorption falls back to 0.97 per μm, at 2.72 eV.", "Up to 10 eV, the mean ε₂, smoothed by 0.1 eV, has peaks of 2.1 at 3.0 eV, 4.3 at 3.9 eV and 8.0 at 6.8 eV.", "The mean index rises by 0.1932 from 656 to 486 nm, for an Abbe number of 7.3, which doesn't count, since the crystal absorbs at or near those wavelengths.", "Sunlight (AM1.5G) offers 6.7 mA/cm² above the band gap of 2.46 eV, of which a film 500 nm thick on a mirror, with no reflection at its front, absorbs 4.3 by direct transitions. With only the radiative loss of a perfect absorber with that gap, a film's efficiency would be 8.5%.", "With an empty 5f shell, the real absorption can begin far under HSE06's gap. UO₃'s begins about 1 eV under it (Wei et al., Chem. Sci. 16, 6744, 2025), and uranyl salts absorb from 2.5 eV (Skrodzki et al., Sci. Rep. 8, 11629, 2018), though our HSE06 gives UO₂F₂ a gap of 5.0 eV. If p, d or f levels of Tl and uranium form a band edge, spin–orbit coupling mixes them, which can brighten a weak or forbidden transition, though not one that parity forbids, and can shrink the spread between polarisations. r²SCAN+rVV10 misplaces the f levels of uranium, so the transitions from or to them are unreliable.", "Spin–orbit coupling, which is left out, narrows the least direct gap by 0.30 eV, and may move the onsets by as much. A solar cell's efficiency could be far from this one."]}, "run_times": {"this_property": ["HSE06 single point with band energies (9 atoms, 60 k-points, bands at 6 k-points): 2.3 min on 16 vCPUs (Intel Xeon).", "r²SCAN+rVV10 single point with independent-particle optics (9 atoms, 4×4×4 k-mesh, 101 bands, k·p interpolation between the k-points): 70 s on 4 vCPUs (Intel Xeon).", "r²SCAN+rVV10 single point with independent-particle optics (9 atoms, 4×4×4 k-mesh, 1 k-point for the optics, 27 empty bands): 42 s on 4 vCPUs (Intel Xeon).", "Together these used 45 vCPU-minutes."]}}